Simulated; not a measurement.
{"formula": "CaRu2GeC", "space_group": "Cmcm", "property": "surface energy and work function", "of": {"face": "(0 0 1)", "termination": "half a plane of CaGe, with Ru at 1.42 Å beneath it as cut"}, "method": {"name": "r²SCAN on a slab", "program": "dft", "known_error": "In our r²SCAN tests, work functions were 0.2 eV too low on average and up to 0.7 (37 faces of 16 crystals), and five elements' mean surface energies within 21% of measurement; compounds' are untested."}, "notes": ["The surface stress is rough: in our test on one face of a metal, it went from 0.8 to 1.9 N/m with the mesh and the thickness.", "The cut leaves half of one plane on each side, and a face that ends in a whole plane can have very different values.", "The cut breaks 23.2 Ca–Ru (3.24 to 3.51 Å), 13.9 Ru–Ge (2.52 to 2.54 Å), 9.3 Ca–C (2.73 Å), 9.3 Ca–Ge (3.02 to 3.15 Å) and 4.6 Ru–Ru (2.84 Å) bonds per nm², for the two new faces together.", "The slab is bare and stoichiometric. A learned potential (PET-OMat) chose its cut and starting positions, from which r²SCAN relaxed it. A reconstruction may have been missed, and no other thickness was tried."], "structure": {"cell": {"a": 3.931, "b": 10.971, "c": 7.295}, "sites": [["Ca", "4c", 0, 0.4556, 0.25], ["Ru", "8f", 0, 0.1629, 0.0556], ["Ge", "4c", 0, 0.731, 0.25], ["C", "4a", 0, 0, 0]], "relaxed_in": "r²SCAN", "starting_structure": "a calculated one, made by putting other elements into a structure from the Materials Project or the Crystallography Open Database and relaxing it with the learned potential PET-OMat", "slab": {"atoms": 40, "thickness_A": 14.6, "surface_cell": {"a": 5.83, "b": 7.86, "gamma": 109.7}}}, "values": {"surface_energy_J_per_m2": 1.64, "work_function_eV": 2.96, "tensile_surface_stress_averaged_over_directions_N_per_m": 1.6, "outer_atoms_move_out_from_slab_middle_A": {"Ca": -0.2, "Ge": -0.43}}, "ground_state": {"method": "r²SCAN", "program": "dft", "energy_above_hull_meV_per_atom": 49, "magnetic_order": "none"}, "notes_on_the_results": {"notes": ["Another cut of this face gives 1.64 J/m², as the mean of its two sides."]}, "run_times": {"this_property": ["The learned potential PET-OMat, first guess at the structure, which DFT may not use (10 atoms): 12 s on 4 vCPUs (AMD EPYC).", "The learned potential PET-OMat, screening and relaxations of candidate slabs, 3 runs (at most 112 atoms): from 37 s (1 face) to 5.9 min (15 faces) on 16 vCPUs (AMD EPYC), summing to 7.4 min.", "r²SCAN relaxation in a fixed cell, 4 runs (cell with vacuum): from 63 s (20 atoms, 100 k-points, 7 steps) to 2.0 min (40 atoms, 35 k-points, 6 steps) on 16 vCPUs (Intel Xeon), summing to 6.2 min.", "r²SCAN single point, 8 runs: from 20 s (10 atoms, 1,764 k-points) to 2.9 min (10 atoms, 1,500 k-points) on 16 vCPUs, summing to 11 min.", "Together these used 6.6 vCPU-hours.", "These runs were for 4 cuts of its faces together."]}}